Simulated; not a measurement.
{"formula": "BaPbGeS4", "space_group": "P2_1/m", "property": "effective masses", "method": {"name": "r²SCAN+rVV10 without spin–orbit coupling or phonons, as the bare bands' conductivity masses, averaged over each edge's carriers at 300 K", "program": "The DFT code and BoltzTraP2 26.3.1", "known_error": "Without spin–orbit coupling, masses in compounds of Tl, Pb, Bi, Po or At can be far off, and in our tests on two lead chalcogenides were about four times the measured ones or more."}, "notes": ["A carrier's mass is the harmonic mean over directions.", "The distance to the next band is the least at one k-point, among the states within 0.1 eV of the edge.", "Spin–orbit coupling on its heavy atoms can change the masses markedly.", "Coordinates of k are in the reciprocal axes of the conventional cell.", "The remaining notes are on the crystal's structure and ground state.", "The gap in r²SCAN+rVV10 is typically 20 to 30% too narrow, by our tests.", "With spin–orbit coupling a gap in r²SCAN+rVV10 is usually too narrow, so it needn't be nearer the real one than the gap without."], "caution": "Some of these results are doubtful; see the notes after them.", "structure": {"cell": {"a": 6.718, "b": 6.726, "c": 8.548, "beta": 108.72}, "sites": [["Ba", "2e", 0.2212, 0.25, 0.431], ["Pb", "2e", 0.27, 0.25, 0.9581], ["Ge", "2e", 0.7146, 0.25, 0.804], ["S", "2e", 0.9061, 0.25, 0.0677], ["S", "2e", 0.9117, 0.25, 0.6397], ["S", "4f", 0.4979, 0.0076, 0.2521]], "relaxed_in": "r²SCAN+rVV10", "starting_structure": "a calculated one from the Alexandria database"}, "values": {"electron_mass_mₑ": 0.52, "electron_masses_by_direction_mₑ": {"at 15° from a": 0.24, "along b": 0.8, "at 15° from the normal to the ab plane": 2.6}, "electron_density_of_states_mass_mₑ": 0.77, "effective_density_of_conduction_states_at_300_K_per_cm3": 1.7e+19, "conduction_bottom_at": "zone-boundary point k = (0.5, 0, −0.5)", "distance_to_the_next_conduction_band_eV": 0.24, "hole_mass_mₑ": 1.7, "hole_masses_by_direction_mₑ": {"along b": 0.97, "at 18° from the normal to the ab plane": 1.8, "at 18° from a": 5.6}, "hole_density_of_states_mass_mₑ": 3.5, "effective_density_of_valence_states_at_300_K_per_cm3": 1.6e+20, "valence_top_at": "zone-boundary point k = (0.5, 0, −0.5)", "distance_to_the_next_valence_band_eV": 0.0}, "ground_state": {"method": "r²SCAN+rVV10", "program": "dft", "energy_above_hull_meV_per_atom": 0, "magnetic_order": "none"}, "notes_on_the_results": {"notes": ["HSE06 puts the valence top near k = (0.11, 0.29, 0.44), so the holes' masses may differ from these.", "A check of the slopes at some points suggests that the interpolation makes the holes about 10% too heavy."]}, "run_times": {"this_property": ["r²SCAN+rVV10 single point with band energies, 6 runs (14 atoms, 24 k-points): from 9 s (bands at 48 k-points) to 56 s (bands at 320 k-points) on 16 vCPUs (Intel Xeon), summing to 3.0 min.", "BoltzTraP2, band interpolation and Boltzmann transport (14 atoms, 6 bands, 788 irreducible k-points): 23 s on 4 vCPUs (AMD EPYC).", "Together these used 50 vCPU-minutes."]}}